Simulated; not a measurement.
{"subject": "Diffusion of Ag along the Σ9 (114)[1-10] symmetric tilt boundary of Rh (fcc)", "series": ["Solutes and the host's own atoms diffusing along the Σ9 (114)[1-10] symmetric tilt boundary of Rh (fcc), in which the moving element changes", "Diffusion of Ag along grain boundaries of Rh (fcc), in which the boundary changes", "Diffusion of Ag along the Σ9 (114)[1-10] symmetric tilt boundary of metals, in which the host changes"], "method": "Plane-wave PAW r²SCAN, at a cutoff of 450 eV, with no spin–orbit coupling, zero-point energy, tunnelling or entropy. The periodic cell has 216 sites and one defect, 10.7 Å from its images. Its size is fixed, as are the atoms at its second boundary, 12.3 Å away. The perfect crystal's cell has 108 sites, and meshes that are about as dense. A learned potential proposed the defect's forms and the hops between them, some of several atoms at once, within about 4.5 Å of the boundary. An optimiser of ours then relaxed on r²SCAN's forces the forms that might be lowest, and the forms and saddles of the lowest routes, aiming at 0.03 eV/Å, on 4 k-points and with a Gaussian smearing of 0.25 eV. Those runs had no spin. It passed by those of the host's hops that the potential, corrected by the case's DFT results, put about 0.3 eV or more under their route's top. For some lesser hop it found only a path that stays under the route's top, and no saddle. Hops in which atoms pass from site to site in a ring round the cell were left out. Each relaxed hop was traced from end to end, in steps that move no atom by more than about 1 Å, so a short one may have no points but its ends and its top. No frequencies were calculated. Each energy is a single point on 20 k-points, with a search for lower electronic states, extrapolated from a smearing of 0.15 eV. There the program solves a few k-points and interpolates to the rest, and the search's trials take a coarser mesh. The other methods are such single points on r²SCAN's deciding structures, on 20 k-points, scaled to their own volume of Rh: PBEsol (360 eV, lengths × 0.9943) and RPBE (360 eV, lengths × 1.0142). Lengths, charges and moments are r²SCAN's. A route is a chain of hops that carries Ag on without end, at least partly along the named direction, and its migration barrier is its highest point over that defect's lowest form. A guest and its vacancy or extra atom travel together, within about half the cell's width, so routes on which they part are left out. Each activation energy counts from the lowest state in its own cell, so where the boundary binds the mover it can have a higher one than the crystal and still carry more. An activation energy adds the cost of forming that defect from the lowest state of Ag in the same cell, with the host's atoms taken from or given to the perfect crystal.", "known_errors": "In random cases without a gap, a second search, twice as hard and on another potential, changed the easiest direction's value by 0.03 eV on average (2% of the mean value), and by over 0.1 eV in 4 of 32, and the other direction's by 0.02 eV on average (1% of the mean value), and by over 0.1 eV in 3 of 32. In tests, mostly of metals' grain boundaries, a new search in a cell of about twice the area changed the easiest direction's value by 0.15 eV on average (8% of the mean value), and by over 0.1 eV in 7 of 12, and the other direction's by 0.13 eV on average (6% of the mean value), and by over 0.1 eV in 3 of 11. One ordered boundary or interface at 0 K isn't a real one, which is more disordered and has many routes.", "lab_check": "This sort missed its lab check, of activation energies in metals. Differences between guests in one metal were off by 0.41 eV, or 148% of their measured size. Differences between metals' self-diffusion were off by 0.50 eV, or 54% of their measured size. Most guests' measurements are of the triple product, which includes segregation, and were compared with the route's top over the guest in the perfect crystal. The median of three of our higher-energy boundaries stood for a polycrystal. Each was taken in its easiest direction, though a real polycrystal needs the harder ones too.", "clean_boundary": {"method": "r²SCAN", "crystal": "fcc", "sigma": 9, "disorientation_deg": 38.94, "energy_J_m2": 1.258, "excess_volume_A": 0.16, "work_of_separation_J_m2": 4.35, "roomiest_hole_radius_A": 2.01, "roomiest_hole_radius_in_the_bulk_A": 1.9, "repeat_in_coincidence_cells": 1, "found_by": "A search of 1,774 trials on interatomic potentials, ranked by the learned PET-MAD, varied the grains' slide, the boundary's number of atoms and its repeat, at the crystal's composition. r²SCAN relaxed the lowest candidates, and this is the lowest of those that ended soundly, or the simplest that ties with it. Another form lies within 3% of its energy."}, "doubts": ["Some of these results are doubtful; see the notes after them."], "in_the_perfect_crystal": [{"defect": "Ag on a site", "searched": {"PET-MAD": {"starts": 5, "forms": 1}, "r²SCAN": {"forms": 1}}, "forms": [{"form": "A", "Ag": {"neighbours_A": {"Rh": [2.73, 2.73, 2.73, 2.73, 2.73, 2.73, 2.73, 2.73, 2.73, 2.73, 2.73, 2.73]}, "next_atom_beyond_those_A": 3.79, "Voronoi_volume_A3": 14.4, "from_the_nearest_Rh_site_A": 0.0, "Bader_charge_e": 0.06}, "over_the_lowest_form_eV": {"r²SCAN": 0.0}}], "lowest_form_over_the_lowest_state_of_Ag_here_eV": {"r²SCAN": 0.0, "PBEsol": 0.0, "RPBE": 0.0}}, {"defect": "Ag in place of Rh, with one Rh vacancy", "searched": {"PET-MAD": {"starts": 20, "forms": 5, "paths": 14}, "r²SCAN": {"forms": 4, "paths": 2, "further_tops_looked_at": 2}}, "forms": [{"form": "A", "Ag": {"neighbours_A": {"Rh": [2.68, 2.68, 2.68, 2.68, 2.72, 2.72, 2.77, 2.77, 2.77, 2.77, 2.83]}, "next_atom_beyond_those_A": 3.67, "Voronoi_volume_A3": 15.7, "from_the_nearest_Rh_site_A": 0.12, "Bader_charge_e": 0.06}, "emptiest_Rh_site_before_it_was_emptied": {"neighbours_A": {"Rh": [2.69, 2.69, 2.69, 2.69, 2.69, 2.69, 2.69, 2.69, 2.69, 2.69, 2.69, 2.69]}, "next_atom_beyond_those_A": 3.8, "Voronoi_volume_A3": 13.7}, "nearest_atom_to_that_site_now_A": 2.57, "Ag_to_that_A": 2.57, "over_the_lowest_form_eV": {"r²SCAN": 0.0}}, {"form": "B", "Ag": {"neighbours_A": {"Rh": [2.72, 2.72, 2.72, 2.73, 2.73, 2.73, 2.73, 2.73, 2.74, 2.74, 2.74, 2.74]}, "next_atom_beyond_those_A": 3.78, "Voronoi_volume_A3": 14.4, "from_the_nearest_Rh_site_A": 0.01, "Bader_charge_e": 0.06}, "emptiest_Rh_site_before_it_was_emptied": {"neighbours_A": {"Rh": [2.69, 2.69, 2.69, 2.69, 2.69, 2.69, 2.69, 2.69, 2.69, 2.69, 2.69, 2.69]}, "next_atom_beyond_those_A": 3.8, "Voronoi_volume_A3": 13.7}, "nearest_atom_to_that_site_now_A": 2.61, "Ag_to_that_A": 4.64, "over_the_lowest_form_eV": {"r²SCAN": 0.13}}], "lowest_form_over_the_lowest_state_of_Ag_here_eV": {"r²SCAN": 1.62, "PBEsol": 1.84, "RPBE": 1.5}, "main_hops": [{"hop": 1, "between_forms": ["A", "A"], "atoms_that_move_A": [["Ag", 2.45]], "Ag_at_the_top": {"neighbours_A": {"Rh": [2.51, 2.51, 2.51, 2.51, 2.96, 2.96, 2.96, 2.96]}, "next_atom_beyond_those_A": 3.52, "Voronoi_volume_A3": 17.8, "Bader_charge_e": 0.12}, "top_over_its_two_ends_eV": {"r²SCAN": [1.04, 1.04]}, "top_over_the_lowest_form_eV": {"r²SCAN": 1.04}}, {"hop": 2, "between_forms": ["A", "B"], "atoms_that_move_A": [["Rh", 2.57]], "Rh_at_the_top": {"neighbours_A": {"Rh": [2.45, 2.46, 2.46, 2.47, 2.88, 2.92, 2.92, 2.92]}, "next_atom_beyond_those_A": 3.43, "Voronoi_volume_A3": 17.2, "Bader_charge_e": 0.07}, "top_over_its_two_ends_eV": {"r²SCAN": [1.83, 1.7]}, "top_over_the_lowest_form_eV": {"r²SCAN": 1.83}}], "lowest_route_in_any_direction": {"hops_in_a_repeat": 7, "repeat_A": 2.69, "highest_hop": 2, "migration_barrier_eV": {"r²SCAN": 1.83, "PBEsol": 1.98, "RPBE": 1.7}}}, {"defect": "Ag as an interstitial, or on a site beside an interstitial Rh atom", "not_calculated": "The learned potential put this defect's forms, and any routes that it found, over 1 eV above another's."}], "structures": {"of": "Ag in place of Rh, with one Rh vacancy, at the boundary, relaxed in r²SCAN", "cell_A": [[10.7498, 0.0, 0.0], [5.3749, 11.4019, 0.0], [0.0, 0.0, 24.5042]], "boundary_at_z_A": 12.25, "symbols": "Rh Rh Rh Rh Rh Rh Rh Rh Rh Rh Rh Rh Rh Rh Rh Rh Rh Rh Rh Rh Rh Rh Rh Rh Rh Rh Rh Rh Rh Rh Rh Rh Rh Rh Rh Rh Rh Rh Rh Rh Rh Rh Rh Rh Rh Rh Rh Rh Rh Rh Rh Rh Rh Rh Rh Rh Rh Rh Rh Rh Rh Rh Rh Rh Rh Rh Rh Rh Rh Rh Rh Rh Rh Rh Rh Rh Rh Rh Rh Rh Rh Rh Rh Rh Rh Rh Rh Rh Rh Rh Rh Rh Rh Rh Rh Rh Rh Rh Rh Rh Rh Rh Rh Rh Rh Rh Rh Rh Rh Rh Rh Rh Rh Rh Rh Rh Rh Rh Rh Rh Rh Rh Rh Rh Rh Rh Rh Rh Rh Rh Rh Rh Rh Rh Rh Rh Rh Rh Rh Rh Rh Rh Rh Rh Rh Rh Rh Rh Rh Rh Rh Rh Rh Rh Rh Rh Rh Rh Rh Rh Rh Rh Rh Rh Rh Rh Rh Rh Rh Rh Rh Rh Rh Rh Rh Rh Rh Rh Rh Rh Rh Rh Rh Rh Rh Rh Rh Rh Rh Rh Rh Rh Rh Rh Rh Rh Rh Rh Rh Rh Rh Rh Rh Rh Rh Rh Rh Rh Rh Rh Rh Rh Rh Rh Ag", "lowest_form_A": [[0.67, 2.84, 0.06], [0.67, 10.68, 0.66], [0.67, 6.33, 1.08], [2.02, 1.38, 1.73], [0.67, 7.08, 22.78], [2.02, 0.63, 23.42], [2.02, 4.98, 23.85], [2.02, 8.54, 24.44], [3.36, 2.84, 0.06], [3.36, 10.68, 0.66], [3.36, 6.33, 1.08], [4.7, 1.38, 1.73], [3.36, 7.08, 22.78], [4.7, 0.63, 23.42], [4.7, 4.98, 23.85], [4.7, 8.54, 24.44], [6.05, 2.84, 0.06], [6.05, 10.68, 0.66], [6.05, 6.33, 1.08], [7.39, 1.38, 1.73], [6.05, 7.08, 22.78], [7.39, 0.63, 23.42], [7.39, 4.98, 23.85], [7.39, 8.54, 24.44], [8.73, 2.84, 0.06], [8.73, 10.68, 0.66], [8.73, 6.33, 1.08], [10.08, 1.38, 1.73], [8.73, 7.08, 22.78], [10.08, 0.63, 23.42], [10.08, 4.98, 23.85], [10.08, 8.54, 24.44], [2.01, 4.12, 2.23], [0.67, 8.62, 2.24], [0.67, 11.06, 3.2], [2.02, 6.62, 3.38], [0.67, 2.26, 3.85], [2.02, 9.16, 4.45], [0.67, 4.72, 4.65], [2.02, 0.37, 5.33], [0.67, 7.22, 5.63], [2.01, 2.84, 6.14], [0.67, 9.87, 6.64], [2.01, 5.32, 6.94], [0.66, 0.97, 7.58], [2.01, 7.93, 7.82], [0.66, 3.46, 8.41], [2.01, 10.46, 8.9], [0.67, 6.05, 9.11], [0.68, 8.42, 10.05], [2.0, 4.4, 10.57], [0.67, 10.71, 11.21], [0.66, 2.9, 12.23], [1.99, 8.45, 12.33], [2.02, 0.73, 12.9], [1.97, 5.15, 13.29], [0.67, 10.01, 13.96], [0.67, 7.28, 14.47], [2.01, 2.81, 14.49], [2.02, 0.34, 15.44], [0.67, 4.81, 15.6], [2.02, 9.14, 16.09], [0.67, 2.24, 16.69], [2.02, 6.68, 16.9], [0.67, 11.03, 17.57], [2.01, 4.18, 17.87], [0.67, 8.56, 18.38], [2.02, 1.53, 18.88], [0.67, 6.08, 19.18], [2.02, 10.43, 19.85], [0.67, 3.47, 20.06], [2.02, 7.97, 20.66], [0.67, 0.92, 21.13], [2.02, 5.36, 21.31], [2.02, 2.92, 22.26], [0.67, 9.82, 22.28], [4.7, 4.12, 2.23], [3.36, 8.62, 2.24], [3.36, 11.06, 3.2], [4.7, 6.62, 3.38], [3.36, 2.26, 3.85], [4.7, 9.16, 4.45], [3.35, 4.72, 4.67], [4.71, 0.37, 5.33], [3.36, 7.22, 5.63], [4.7, 2.84, 6.13], [3.36, 9.87, 6.64], [4.7, 5.32, 6.93], [3.37, 0.96, 7.59], [4.7, 7.93, 7.82], [3.36, 3.45, 8.39], [4.72, 10.48, 8.9], [3.36, 6.04, 9.06], [3.35, 8.46, 10.03], [4.76, 1.56, 10.07], [4.69, 4.29, 10.51], [3.36, 10.75, 11.19], [3.38, 6.4, 11.58], [3.36, 2.9, 12.24], [4.69, 8.53, 12.33], [4.7, 0.73, 12.9], [4.7, 5.08, 13.34], [3.35, 10.03, 13.95], [3.37, 7.29, 14.49], [4.71, 2.78, 14.5], [4.71, 0.34, 15.44], [3.35, 4.79, 15.62], [4.7, 9.15, 16.08], [3.36, 2.24, 16.69], [4.7, 6.69, 16.9], [3.36, 11.03, 17.57], [4.7, 4.18, 17.87], [3.36, 8.56, 18.37], [4.7, 1.52, 18.88], [3.36, 6.08, 19.18], [4.7, 10.43, 19.85], [3.36, 3.47, 20.06], [4.7, 7.97, 20.66], [3.36, 0.92, 21.13], [4.7, 5.36, 21.31], [4.7, 2.92, 22.26], [3.36, 9.82, 22.28], [7.39, 4.12, 2.23], [6.04, 8.62, 2.24], [6.05, 11.06, 3.2], [7.39, 6.62, 3.38], [6.05, 2.26, 3.85], [7.39, 9.16, 4.45], [6.05, 4.72, 4.65], [7.39, 0.37, 5.33], [6.04, 7.22, 5.63], [7.39, 2.84, 6.14], [6.05, 9.87, 6.63], [7.39, 5.32, 6.93], [6.04, 0.96, 7.61], [7.39, 7.92, 7.82], [6.04, 3.42, 8.4], [7.39, 10.43, 8.88], [6.04, 6.02, 9.05], [6.05, 8.45, 10.02], [7.39, 1.56, 10.03], [7.39, 4.3, 10.52], [6.04, 10.69, 11.23], [6.05, 6.4, 11.58], [6.04, 2.87, 12.2], [7.4, 8.52, 12.34], [7.39, 0.73, 12.9], [7.4, 5.07, 13.33], [6.05, 10.03, 13.97], [6.05, 7.28, 14.49], [7.39, 2.78, 14.49], [7.39, 0.34, 15.44], [6.05, 4.79, 15.63], [7.4, 9.15, 16.08], [6.05, 2.24, 16.69], [7.39, 6.69, 16.9], [6.05, 11.03, 17.57], [7.4, 4.18, 17.87], [6.05, 8.56, 18.37], [7.39, 1.52, 18.88], [6.05, 6.08, 19.17], [7.39, 10.43, 19.85], [6.05, 3.47, 20.05], [7.39, 7.97, 20.66], [6.05, 0.92, 21.13], [7.39, 5.36, 21.3], [7.39, 2.92, 22.26], [6.05, 9.82, 22.28], [10.08, 4.12, 2.23], [8.73, 8.62, 2.24], [8.74, 11.06, 3.2], [10.08, 6.62, 3.38], [8.73, 2.27, 3.85], [10.08, 9.16, 4.45], [8.74, 4.72, 4.66], [10.07, 0.37, 5.33], [8.74, 7.22, 5.63], [10.08, 2.84, 6.13], [8.74, 9.87, 6.63], [10.08, 5.32, 6.93], [8.73, 0.96, 7.62], [10.09, 7.93, 7.82], [8.74, 3.42, 8.42], [10.07, 10.47, 8.9], [8.74, 6.02, 9.06], [8.75, 8.44, 10.03], [10.02, 1.57, 10.07], [10.1, 4.35, 10.54], [8.75, 10.69, 11.23], [8.72, 6.39, 11.57], [8.74, 2.88, 12.2], [10.11, 8.43, 12.34], [10.08, 0.74, 12.9], [10.12, 5.16, 13.29], [8.75, 10.02, 13.95], [8.73, 7.28, 14.49], [10.08, 2.81, 14.49], [10.07, 0.35, 15.43], [8.74, 4.79, 15.61], [10.08, 9.14, 16.09], [8.74, 2.24, 16.69], [10.08, 6.68, 16.91], [8.73, 11.03, 17.57], [10.08, 4.18, 17.87], [8.74, 8.56, 18.37], [10.08, 1.53, 18.88], [8.73, 6.08, 19.18], [10.08, 10.43, 19.85], [8.74, 3.47, 20.06], [10.08, 7.97, 20.66], [8.74, 0.92, 21.13], [10.08, 5.36, 21.31], [10.08, 2.92, 22.26], [8.73, 9.82, 22.28], [2.02, 1.56, 10.08]], "top_of_the_easiest_route_A": [[0.67, 2.84, 0.06], [0.67, 10.68, 0.66], [0.67, 6.33, 1.08], [2.02, 1.38, 1.73], [0.67, 7.08, 22.78], [2.02, 0.63, 23.42], [2.02, 4.98, 23.85], [2.02, 8.54, 24.44], [3.36, 2.84, 0.06], [3.36, 10.68, 0.66], [3.36, 6.33, 1.08], [4.7, 1.38, 1.73], [3.36, 7.08, 22.78], [4.7, 0.63, 23.42], [4.7, 4.98, 23.85], [4.7, 8.54, 24.44], [6.05, 2.84, 0.06], [6.05, 10.68, 0.66], [6.05, 6.33, 1.08], [7.39, 1.38, 1.73], [6.05, 7.08, 22.78], [7.39, 0.63, 23.42], [7.39, 4.98, 23.85], [7.39, 8.54, 24.44], [8.73, 2.84, 0.06], [8.73, 10.68, 0.66], [8.73, 6.33, 1.08], [10.08, 1.38, 1.73], [8.73, 7.08, 22.78], [10.08, 0.63, 23.42], [10.08, 4.98, 23.85], [10.08, 8.54, 24.44], [2.02, 4.12, 2.23], [0.68, 8.62, 2.24], [0.68, 11.06, 3.2], [2.02, 6.62, 3.38], [0.67, 2.26, 3.85], [2.02, 9.16, 4.46], [0.68, 4.72, 4.65], [2.02, 0.36, 5.31], [0.67, 7.22, 5.64], [2.02, 2.84, 6.13], [0.68, 9.85, 6.64], [2.03, 5.31, 6.93], [0.68, 0.96, 7.57], [2.03, 7.9, 7.83], [0.66, 3.44, 8.38], [2.03, 10.46, 8.91], [0.67, 6.02, 9.06], [0.68, 8.46, 10.03], [2.02, 4.33, 10.52], [0.73, 10.73, 11.26], [0.66, 6.4, 11.59], [0.65, 2.92, 12.25], [2.03, 8.53, 12.33], [2.06, 0.75, 12.92], [2.0, 5.15, 13.4], [0.67, 10.07, 13.96], [0.66, 7.31, 14.5], [1.99, 2.81, 14.53], [2.02, 0.36, 15.44], [0.65, 4.8, 15.66], [2.01, 9.15, 16.09], [0.66, 2.25, 16.71], [2.01, 6.69, 16.92], [0.66, 11.04, 17.56], [2.01, 4.19, 17.89], [0.66, 8.57, 18.37], [2.02, 1.54, 18.87], [0.67, 6.09, 19.18], [2.0, 10.44, 19.83], [0.67, 3.47, 20.07], [2.01, 7.98, 20.66], [0.67, 0.93, 21.12], [2.01, 5.37, 21.31], [2.01, 2.92, 22.26], [0.67, 9.82, 22.28], [4.7, 4.12, 2.22], [3.36, 8.62, 2.24], [3.37, 11.05, 3.2], [4.71, 6.62, 3.38], [3.36, 2.26, 3.84], [4.71, 9.16, 4.46], [3.36, 4.72, 4.65], [4.72, 0.36, 5.32], [3.36, 7.22, 5.63], [4.72, 2.84, 6.11], [3.37, 9.86, 6.65], [4.72, 5.32, 6.92], [3.36, 0.94, 7.55], [4.72, 7.92, 7.83], [3.37, 3.44, 8.37], [4.74, 10.48, 8.91], [3.39, 6.0, 9.07], [3.38, 8.46, 10.03], [4.71, 1.58, 9.77], [4.74, 4.19, 10.61], [3.42, 10.74, 11.19], [3.36, 6.39, 11.59], [3.24, 2.98, 12.3], [4.72, 8.52, 12.34], [5.33, 1.62, 12.2], [4.7, 5.14, 13.38], [3.37, 10.03, 13.98], [3.35, 7.31, 14.52], [4.72, 2.8, 14.46], [4.7, 0.38, 15.35], [3.36, 4.8, 15.65], [4.7, 9.15, 16.1], [3.37, 2.25, 16.69], [4.7, 6.69, 16.92], [3.35, 11.04, 17.57], [4.7, 4.18, 17.89], [3.36, 8.57, 18.38], [4.7, 1.53, 18.88], [3.36, 6.09, 19.18], [4.7, 10.44, 19.85], [3.36, 3.47, 20.07], [4.7, 7.98, 20.66], [3.36, 0.93, 21.13], [4.7, 5.37, 21.31], [4.7, 2.92, 22.27], [3.36, 9.83, 22.27], [7.39, 4.12, 2.22], [6.05, 8.62, 2.24], [6.04, 11.05, 3.19], [7.4, 6.62, 3.38], [6.05, 2.26, 3.84], [7.4, 9.16, 4.45], [6.05, 4.72, 4.65], [7.4, 0.36, 5.33], [6.05, 7.21, 5.63], [7.4, 2.84, 6.13], [6.06, 9.86, 6.64], [7.4, 5.31, 6.93], [6.07, 0.95, 7.57], [7.4, 7.91, 7.83], [6.06, 3.43, 8.41], [7.41, 10.44, 8.9], [6.05, 6.0, 9.07], [6.06, 8.44, 10.03], [7.35, 1.55, 10.08], [7.36, 4.25, 10.6], [6.1, 10.68, 11.26], [6.04, 6.36, 11.58], [7.4, 8.51, 12.35], [7.51, 0.72, 12.94], [7.38, 5.1, 13.36], [6.06, 10.03, 13.98], [6.05, 7.29, 14.5], [7.34, 2.8, 14.44], [7.39, 0.36, 15.44], [6.04, 4.78, 15.63], [7.4, 9.16, 16.09], [6.03, 2.25, 16.68], [7.38, 6.69, 16.91], [6.04, 11.04, 17.57], [7.38, 4.18, 17.89], [6.04, 8.57, 18.38], [7.38, 1.54, 18.87], [6.04, 6.09, 19.18], [7.39, 10.44, 19.83], [6.04, 3.47, 20.07], [7.39, 7.98, 20.66], [6.04, 0.92, 21.13], [7.39, 5.37, 21.31], [7.39, 2.92, 22.27], [6.04, 9.83, 22.28], [10.08, 4.12, 2.23], [8.74, 8.62, 2.24], [8.74, 11.05, 3.2], [10.08, 6.62, 3.38], [8.74, 2.26, 3.84], [10.08, 9.16, 4.44], [8.74, 4.72, 4.65], [10.08, 0.36, 5.33], [8.74, 7.22, 5.63], [10.07, 2.84, 6.12], [8.74, 9.85, 6.63], [10.08, 5.32, 6.92], [8.75, 0.96, 7.61], [10.07, 7.91, 7.84], [8.73, 3.42, 8.42], [10.09, 10.47, 8.91], [8.72, 6.01, 9.07], [8.75, 8.5, 10.06], [10.0, 1.58, 10.06], [10.08, 4.3, 10.51], [8.88, 10.81, 11.31], [8.73, 6.39, 11.59], [8.75, 2.88, 12.22], [10.09, 8.53, 12.35], [10.14, 0.74, 12.9], [10.06, 5.11, 13.37], [8.75, 10.07, 13.95], [8.74, 7.3, 14.51], [10.05, 2.8, 14.52], [10.08, 0.36, 15.45], [8.72, 4.79, 15.64], [10.07, 9.17, 16.07], [8.72, 2.25, 16.69], [10.07, 6.7, 16.92], [8.74, 11.04, 17.56], [10.07, 4.19, 17.89], [8.73, 8.57, 18.38], [10.06, 1.54, 18.87], [8.73, 6.09, 19.18], [10.07, 10.43, 19.85], [8.73, 3.47, 20.07], [10.07, 7.98, 20.66], [8.73, 0.92, 21.13], [10.07, 5.36, 21.31], [10.07, 2.92, 22.27], [8.73, 9.83, 22.28], [2.01, 1.55, 10.1]]}, "notes_on_the_results": {"doubts": ["For Ag as an interstitial, or on a site beside an interstitial Rh atom, at the boundary: the host can rebuild around it into a structure that is 1.70 eV lower in r²SCAN, at the relaxations' settings. That was set aside, so its forms here are only metastable, and a route through rebuilt ones might have a lower top.", "For Ag as an interstitial, or on a site beside an interstitial Rh atom, at the boundary: its highest hop along [1-10] moves 6 atoms at once, by 10.6 Å in all, in a cell only 10.7 Å wide, so its barrier may depend on that width.", "For Ag as an interstitial, or on a site beside an interstitial Rh atom, at the boundary: its highest hop along [22-1] moves 8 atoms at once, by 13.1 Å in all, in a cell only 10.7 Å wide, so its barrier may depend on that width."]}, "run_times": ["search for forms and paths on the learned potential PET-MAD, 27 runs (107 to 217 atoms): 3 to 3,714 s each on 8 vCPUs (AMD EPYC, Intel Xeon).", "search for forms and paths on the learned potential PET-MAD, 3 runs (215 to 217 atoms): 82 to 10,191 s each on 16 vCPUs (AMD EPYC, Intel Xeon).", "force constants on the learned potential PET-MAD, from which DFT's optimiser starts, 38 runs (215 to 217 atoms): 61 to 575 s each on 8 vCPUs (AMD EPYC, Intel Xeon).", "r²SCAN relaxations of forms, paths and saddles in the DFT code, 44 runs (215 to 217 atoms): 14 to 727 s each on one H100.", "r²SCAN single point, with a search for lower electronic states, in the DFT code, 29 runs (107 to 217 atoms): 34 to 136 s each on one H100.", "PBEsol stresses of the perfect crystal, for its lattice, in the DFT code (1 atoms): 6 s on 16 vCPUs (AMD EPYC).", "PBEsol single point, with a search for lower electronic states, in the DFT code, 11 runs (215 to 217 atoms): 35 to 44 s each on one H100.", "RPBE stresses of the perfect crystal, for its lattice, in the DFT code (1 atoms): 5 s on 16 vCPUs (AMD EPYC).", "RPBE single point, with a search for lower electronic states, in the DFT code, 11 runs (215 to 217 atoms): 39 to 45 s each on one H100.", "r²SCAN single point, with a search for lower electronic states, in the DFT code, 2 runs (108 to 216 atoms): 39 to 89 s each on one H200.", "PBEsol single point, with a search for lower electronic states, in the DFT code (216 atoms): 39 s on one H200.", "RPBE single point, with a search for lower electronic states, in the DFT code (216 atoms): 42 s on one H200.", "r²SCAN relaxations of forms, paths and saddles in the DFT code, 6 runs (107 to 108 atoms): 252 to 604 s each on 8 vCPUs (AMD EPYC 9755, Intel Xeon 6975P-C).", "PBEsol single point, with a search for lower electronic states, in the DFT code, 4 runs (107 to 108 atoms): 139 to 409 s each on 8 vCPUs (AMD EPYC, AMD EPYC 9755).", "RPBE single point, with a search for lower electronic states, in the DFT code, 4 runs (107 to 108 atoms): 259 to 408 s each on 8 vCPUs (AMD EPYC, AMD EPYC 9755, Intel Xeon 6975P-C)."]}